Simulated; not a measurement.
{"formula": "Ge", "space_group": "Fd-3m", "property": "surface energy and band edges", "of": {"face": "(1 1 1)", "termination": "6 Ge, with 3 Ge at 1.19 Å beneath it as cut"}, "method": {"name": "r²SCAN on a slab, with HSE06 for the band edges that are marked so", "program": "dft", "known_error": "In our tests on ten faces, ionisation energies were on average 0.4 eV off in HSE06 and 0.8 in r²SCAN, and up to 1.1 and 1.7 too low (MgO), and seven faces' affinities 0.3 and 0.4 eV off on average, and up to 0.9 and 1.2; the surface energy is untested."}, "notes": ["The band edges are the crystal's own, and leave out the face's states in the gap.", "The cut breaks 6.0 Ge–Ge (2.46 Å) bonds per nm², for the two new faces together.", "The slab is bare and stoichiometric. A learned potential (PET-OMat) chose its cut and starting positions, from which r²SCAN relaxed it, with its middle held. A reconstruction may have been missed."], "structure": {"origin_choice": 2, "cell": {"a": 15.249}, "sites": [["Ge", "8a", 0.125, 0.125, 0.125], ["Ge", "32e", 0.2169, 0.2169, 0.2169], ["Ge", "96g", 0.0674, 0.0674, 0.3704]], "relaxed_in": "r²SCAN", "starting_structure": "a calculated one from the Materials Project", "slab": {"atoms": 102, "thickness_A": 26.4, "surface_cell": {"a": 10.78, "b": 10.78, "gamma": 120.0}}}, "values": {"surface_energy_J_per_m2": 0.82, "ionisation_energy_eV": 5.33, "electron_affinity_eV": 4.27, "ionisation_energy_hse06_eV": 5.48, "electron_affinity_hse06_eV": 4.06, "gap_at_face_eV": 0.62, "filled_surface_states_above_valence_top_eV": 0.25, "empty_surface_states_below_conduction_bottom_eV": 0.2, "tensile_surface_stress_averaged_over_directions_N_per_m": -0.2, "outer_atoms_move_out_from_slab_middle_A": {"Ge": {"least": -0.49, "greatest": 0.31}}}, "measured": ["Measured on Ge (cubic, Fd-3m): electron affinity 4.13 eV.", "Measured on Ge (diamond structure, Fd-3m): electron affinity 4 eV (298 K).", "Measured on Ge (diamond, Fd-3m): electron affinity 4.13 eV (298 K).", "Measured on Ge (phase not stated): ionisation energy 4.8 eV (single crystal, (111) face, photoelectric threshold, freshly vacuum-cleaved, p-type, photoemission).", "Measured on Ge (phase not stated): ionisation energy 4.8 eV (single crystal, (111) face, cleaved surface, cube-law extrapolated threshold, photoelectric yield threshold).", "Measured on Ge (phase not stated): surface energy 0.76 J/m² (single crystal, (111) face, 1209 K)."], "ground_state": {"method": "r²SCAN", "program": "dft", "energy_above_hull_meV_per_atom": 45, "magnetic_order": "none"}, "notes_on_the_results": {"notes": ["The remaining notes are on the crystal's structure and ground state.", "Another structure of this formula, a measured one (COD 9011999) in space group Fd-3m too but with its atoms arranged differently, lies 44 meV per atom below the crystal.", "At its size, the gap in r²SCAN is typically 20 to 40% too narrow, by our tests, and can be under half the real one."]}, "run_times": {"this_property": ["The learned potential PET-OMat, first guess at the structure, which DFT may not use (34 atoms): 9 s on 4 vCPUs (Intel Xeon).", "The learned potential PET-OMat, screening and relaxations of candidate slabs, 4 runs: from 57 s (at most 128 atoms, 1 face) to 4.3 min (at most 128 atoms, 5 faces) on 16 vCPUs, summing to 9.0 min.", "r²SCAN relaxation in a fixed cell, 7 runs (cell with vacuum): from 36 s (68 atoms, 4 k-points, 6 steps) to 3.8 min (102 atoms, 16 k-points, 5 steps) on 16 vCPUs (AMD EPYC), summing to 13 min.", "r²SCAN single point, 10 runs: from 17 s (68 atoms, 4 k-points, cell with vacuum) to 4.3 min (102 atoms, 36 k-points, cell with vacuum) on 16 vCPUs (AMD EPYC), summing to 13 min.", "r²SCAN single point, 2 runs (34 atoms): 57 s (36 k-points) and 89 s (42 k-points) on 4 vCPUs (AMD EPYC).", "r²SCAN single point with band energies, 2 runs (102 atoms, cell with vacuum): 94 s (9 k-points, bands at 6 k-points) and 2.8 min (6 k-points, bands at 12 k-points) on 16 vCPUs (AMD EPYC).", "r²SCAN single point with band energies, 2 runs (34 atoms, bands at 1 k-point): 14 s (16 k-points) and 16 s (2×2×2 k-mesh) on 4 vCPUs (AMD EPYC).", "HSE06 single point with band energies (34 atoms, 16 k-points, bands at 1 k-point): 56 s on 32 vCPUs (AMD EPYC).", "HSE06 single point, 3 runs (68 atoms, 4 k-points, cell with vacuum): 53 min to 2.4 h each on 32 vCPUs, summing to 5.2 h.", "Together these used 176 vCPU-hours.", "These runs were for 3 cuts of its faces together."]}}